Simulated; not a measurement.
{"formula": "KLaTe2", "space_group": "R-3m", "property": "point defect", "of": {"defect": "Mg on La's site"}, "method": {"name": "r²SCAN+rVV10 supercell at one k-point, searched from several starting structures in PBEsol, corrected for its size, and set against HSE06's band edges", "program": "VASP 6.6.1, with our DFT code for the band edges and the permittivity, and pydefect 0.10.1 for the correction", "known_error": "Twenty-four acceptors' levels were 0.26 eV from measured ones on average, and mostly too deep, and localised holes were up to 0.8 eV too deep; formation energies were 0.5 eV off for Schottky and Frenkel pairs, nearly all in halides, and a like calculation of neutral oxygen vacancies was 0.8 eV off."}, "notes": ["Charges from +3 to −1 were calculated, in a supercell of 48 atoms whose images lie 12.7 Å apart. There, at one mean-value k-point, away from Γ, VASP relaxed 15 defect structures with PBEsol, and then, with r²SCAN+rVV10, the best at each charge that the defect held. A relaxation stops, often at its first step in the second functional, once it is predicted to gain under 4 meV more in the first or 8 meV in the second, and that gain is counted. One that runs out of steps may have up to 50 meV left. The size correction (after Kumagai and Oba) uses a static permittivity of 7.5 to 13.7 by axis.", "The remaining notes are on the crystal's structure and ground state.", "The gap in r²SCAN+rVV10 is typically 20 to 30% too narrow, by our tests.", "With spin–orbit coupling a gap in r²SCAN+rVV10 is usually too narrow, so it needn't be nearer the real one than the gap without."], "caution": "Some of these results are doubtful; see the notes after them.", "values": {"host_band_gap_eV": 2.2, "stable_charges": [1, 0, -1], "transition_levels": [{"charges": "+1/0", "above_valence_band_eV": null, "below_conduction_band_eV": null}, {"charges": "0/-1", "above_valence_band_eV": 0.55, "below_conduction_band_eV": 1.65, "kind": "hole localised at the defect"}], "formation_energy_with_fermi_level_at_valence_band_top_eV": {"+1": 0.97, "0": 1.08, "-1": 1.63}, "formation_energy_with_fermi_level_in_mid_gap_eV": 0.53, "growth_for_these_energies": {"favours_the_defect": "most", "chemical_potentials_from_elements_at_0_K_eV": {"Mg": -1.99, "La": -4.78}, "in_equilibrium_with": ["solid K₂Te₃ from the Materials Project", "solid KLa₃Te₈ (structure by analogy)", "solid K₂Mg₂Te₃ from Alexandria"]}, "unpaired_electrons": {"+1": 0, "0": 1, "-1": 0}, "capture_of_a_carrier": {"charge_before": 0, "captures": "electron", "zero_phonon_line_eV": 1.65, "relaxation_energy_eV": 0.74, "mean_phonon_energy_meV": 14, "huang_rhys_factor": 54.5, "classical_barrier_to_nonradiative_capture_eV": 0.28, "emission_peak_if_radiative_eV": 0.92, "emission_width_at_300_K_eV": 0.47}}, "structure": {"cell": {"a": 4.686, "c": 24.219}, "sites": [["K", "3a", 0, 0, 0], ["La", "3b", 0, 0, 0.5], ["Te", "6c", 0, 0, 0.2402]], "relaxed_in": "r²SCAN+rVV10", "starting_structure": "a measured one from the Crystallography Open Database"}, "ground_state": {"method": "r²SCAN+rVV10", "program": "our DFT code", "energy_above_hull_meV_per_atom": 0, "magnetic_order": "none"}, "notes_on_the_results": {"notes": ["Aligned by the mean electrostatic potential, HSE06's valence-band top lies 0.18 eV below r²SCAN+rVV10's, and its conduction-band bottom 0.11 eV above r²SCAN+rVV10's, whose gap is 1.91 eV with the supercell's settings. These values leave out spin–orbit coupling, which narrows the ground state's gap by 0.25 eV. Unless it is said below, a deep level stays put while those edges move, so its depth changes by that edge's shift.", "The level (+1/0) isn't settled, since if the localised hole comes out too deep, it comes out too near the valence band. The crossing (+1/−1) doesn't depend on that, and lies 0.33 eV above the valence-band top. At the level (0/−1) the hole is localised on a pair of Te that were 4.32 Å apart. Its energy is taken from the orbital that it empties, in the distorted cell with that orbital filled, since r²SCAN would spread it out, and moves with the valence-band top from r²SCAN to HSE06.", "At a charge of −1, it has 6 Te at 3.09 to 3.14 Å, where La had 6 Te at 3.24 Å. At a charge of +1, it has 6 Te at 2.83 to 3.23 Å, where La had 6 Te at 3.24 Å, and lies 0.7 Å off the site, and 2 Te atoms have moved 0.8 to 0.9 Å towards the defect's site, and two Te have formed a bond of 2.81 Å. At a charge of 0 the defect has the localised hole. It is shared by two Te, which close from 4.32 to 3.61 Å and hold 38% of its orbital each.", "At a charge of 0 the defect can capture an electron from the conduction-band bottom, which frees 1.65 eV. The atoms then move, by 7.4 amu^½ Å in mass-weighted distance, and give 0.74 eV to phonons, so the emission peaks at 0.92 eV. Of that relaxation, 0.14 eV is the correction for the cell's size, mostly for the ions' polarisation beyond it. The motion and its forces are only those within the cell. By the forces that set off that motion, the phonons' mean energy is 14 meV, and so the Huang–Rhys factor is 54. That makes the band 0.24 eV wide at half its height in the cold, and 0.47 eV at 300 K. The two states' parabolas cross 0.28 eV up, which is the classical barrier to capture without light. Any error in HSE06's gap passes into these energies. Stiff modes rule the phonons' mean energy, so the Huang–Rhys factor is a lower bound. In our tests in GaN, this method's emission peaks were 0.15 to 0.9 eV too low.", "Much of the conduction-band bottom lies on La, whose 4f levels r²SCAN+rVV10 misplaces, so the defect's levels are less sure than usual.", "These numbers aren't settled, and are only for information. Counted from the valence-band top, the runs put the level (+1/0) at 0.11 eV.", "With the Fermi level less than 0.58 eV below the conduction-band bottom its energy is below zero, so it would form until it had pushed the Fermi level back.", "The charge 0 is stable by only 0.22 eV, which is within this method's error, so it may not be stable at all. This Mg has no valence electron left to give once the defect's charge is −1, so at +1 the further holes are on the host's atoms. Only the nearest neighbours are listed, so longer bonds may be left out."]}, "run_times": {"this_property": ["Our DFT code, r²SCAN single point, 2 runs (4 atoms): 5 s (64 k-points) and 7 s (256 k-points) on 4 vCPUs (AMD EPYC).", "Our DFT code, r²SCAN single point with band energies, 2 runs (4 atoms, 64 k-points): 5 s (bands at 13 k-points) and 7 s (bands at 48 k-points) on 4 vCPUs (AMD EPYC).", "Our DFT code, HSE06 single point with band energies (4 atoms, 64 k-points, bands at 1 k-point): 24 s on 16 vCPUs (AMD EPYC).", "Our DFT code, r²SCAN single point with band energies (4 atoms, 108 k-points, bands at 4 k-points): 6 s on 4 vCPUs (AMD EPYC).", "Our DFT code, r²SCAN DFPT Γ-point phonons, permittivity and Born charges with their ground state (4 atoms, 108 k-points, further k-points of its own for the field's response): 29 s on 4 vCPUs (AMD EPYC).", "pydefect, finite-size charge corrections, 20 runs: 2 to 4 s each on 4 vCPUs, summing to 51 s.", "Its runs, timed or not, include those on the perfect crystal, and any on an element, but not those behind its hull of competing phases."]}}